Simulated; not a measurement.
{"material": "amorphous Si₇₆La₁₈Al₆ oxynitride with 59% N", "family": "silicate glasses and oxynitrides", "design": {"base": "Si", "second": "La", "second_percent": 18, "third": "Al", "third_percent": 6, "fourth": null, "fourth_percent": 0, "nitrogen": 59}, "nominal_atomic_percent": {"Al": 2.45, "La": 7.34, "N": 34.94, "O": 24.28, "Si": 31.0}, "method": "One cell of this glass, which learned potentials quenched from the melt and DFT then relaxed. One cell's values scatter about the glass's. Springs kept the hot anions from pairing. So fast a quench leaves more disorder than a real glass has, and the composition may really crystallise or unmix. VASP then calculated the cells in r²SCAN+rVV10 at one k-point, without spin. A learned potential proposes how the ions follow a strain or a field, and directions in which it slides are pinned. That can leave one cell's modulus a fifth too high. The moduli are Voigt's averages, an upper bound. Neighbours are counted within 1.32 times the cation's usual distance to its three nearest anions, and their means are over the cations. The mean bond length averages each kind of bond's median. The formation energy is from the elements' crystals and molecules, with no correction. The electrons' responses are plain r²SCAN's. The spectrum is of independent electrons on a finer mesh, with the empty bands raised by HSE06's shift. Tauc's line is fitted where α is 30,000 to 200,000 per cm, and no gap is given where it ends well below the cells' lowest transitions. The index is at 633 nm, from ε∞ in a finite field, with that spectrum's dispersion.", "check_against_measurements": {"summary": "Against measurements on dense films and bulk glasses of oxides and oxynitrides, this method's mean error, and its root-mean-square error in a change, were: density 1% low and 5% (45 cases); Young's modulus 18% low and 21% (29 cases); index 1% high and 3% (34 cases); dielectric constant κ 3% low and 37% (76 cases); Tauc gap 13% low and 23% (31 cases, and 1 with no value). Over amorphous materials of all sorts, they were 1% high and 2% for 50 bond lengths, and 1% high and 13% for 53 coordination numbers. No formation energy or thermal conductivity was compared.", "properties": {"density": {"bar": "met", "least_change_taken_as_resolved": "12%"}, "Young's modulus": {"bar": "missed, with an error in a change of 21% (23% among films), against a bar of 11% and 64% for predicting no change", "least_change_taken_as_resolved": "26%"}, "refractive index": {"bar": "missed, with an error in a change of 4.1% among films, against a bar of 3.5% and 19% for predicting no change", "least_change_taken_as_resolved": "7%"}, "dielectric constant κ": {"bar": "missed, with an error in a change of 37% (45% among films), against a bar of 15% and 90% for predicting no change", "least_change_taken_as_resolved": "45%"}, "Tauc gap": {"bar": "missed, with an error in a change of 23%, against a bar of 9% and 39% for predicting no change", "least_change_taken_as_resolved": "26%"}, "mean bond length": {"bar": "missed, with an error in a change of 2.7% among films, against a bar of 2% and 22% for predicting no change", "least_change_taken_as_resolved": "4%"}, "mean coordination number": {"bar": "missed, with an error in a change of 13% (15% among films), against a bar of 10% and 69% for predicting no change", "least_change_taken_as_resolved": "17%"}}}, "atoms_in_the_cell": {"Al": 3, "La": 7, "N": 34, "O": 24, "Si": 30}, "density_g_per_cm3": 3.705, "youngs_modulus_gpa": 143.738, "mean_coordination": 4.525, "mean_bond_length_angstrom": 1.952, "formation_energy_ev_per_atom": -1.982, "static_dielectric_constant": 12.845, "refractive_index": 1.945, "tauc_gap_ev": 4.331, "bulk_modulus_gpa": 118.408, "shear_modulus_gpa": 55.383, "electronic_dielectric_constant": 3.686, "hse06_gap_between_levels_at_gamma_ev": 4.133, "failures": [], "structure_from_the_learned_potential": {"cubic_cell_side_angstrom": 10.731, "positions_angstrom": {"Al": [[8.797, 5.746, 4.024], [1.902, 5.042, 10.544], [1.888, 7.771, 0.007]], "La": [[4.176, 5.905, 5.508], [6.819, 8.612, 6.817], [5.201, 1.826, 6.447], [2.926, 10.065, 4.044], [7.866, 4.049, 10.296], [0.532, 3.585, 4.2], [6.578, 2.834, 2.609]], "N": [[1.659, 0.861, 9.625], [8.977, 0.861, 4.539], [8.522, 2.808, 1.496], [9.222, 10.674, 7.578], [9.528, 0.152, 1.66], [4.952, 7.366, 10.729], [2.578, 7.584, 6.973], [2.125, 5.24, 3.231], [4.709, 4.592, 3.335], [2.864, 0.347, 1.324], [0.844, 6.479, 0.982], [5.382, 10.105, 10.502], [2.408, 2.319, 7.403], [3.543, 4.885, 0.659], [9.739, 1.847, 9.826], [2.95, 9.091, 9.999], [8.814, 2.334, 7.06], [4.458, 1.269, 8.764], [6.269, 5.083, 1.096], [0.919, 0.902, 3.297], [9.978, 9.244, 3.811], [2.517, 10.548, 7.145], [4.736, 9.486, 2.292], [3.171, 1.363, 4.957], [9.296, 6.068, 10.221], [7.13, 1.499, 9.217], [5.516, 7.214, 2.817], [1.221, 3.744, 9.411], [0.275, 3.916, 6.6], [0.594, 2.236, 0.993], [8.378, 5.1, 7.693], [9.171, 8.086, 1.537], [7.268, 9.61, 3.455], [5.833, 5.119, 9.174]], "O": [[2.184, 6.48, 9.503], [5.378, 1.5, 0.823], [7.182, 5.048, 3.624], [8.034, 7.342, 4.08], [9.554, 5.555, 2.385], [9.081, 4.246, 5.028], [0.804, 9.323, 0.533], [5.026, 8.761, 4.939], [1.479, 7.859, 3.554], [5.789, 4.019, 6.637], [0.599, 8.976, 8.321], [9.329, 9.596, 9.971], [2.927, 7.565, 1.641], [5.198, 8.673, 8.247], [0.889, 9.09, 5.705], [0.412, 1.21, 5.909], [6.906, 0.037, 6.059], [2.76, 2.822, 2.454], [2.522, 5.027, 7.375], [8.932, 7.89, 8.062], [10.334, 6.634, 4.842], [0.187, 6.292, 7.943], [6.088, 6.44, 6.667], [6.108, 1.214, 4.089]], "Si": [[3.359, 4.373, 2.338], [9.548, 1.017, 6.206], [1.758, 9.034, 7.125], [1.797, 1.583, 2.009], [7.336, 0.255, 4.51], [2.07, 10.344, 10.692], [9.799, 6.479, 1.061], [2.042, 1.21, 6.161], [1.745, 6.654, 2.47], [5.114, 5.565, 10.65], [8.589, 8.522, 3.149], [9.4, 6.312, 8.562], [4.638, 8.767, 9.724], [4.617, 0.05, 1.143], [9.312, 3.964, 6.652], [6.466, 5.144, 7.624], [0.21, 8.082, 4.596], [9.752, 9.307, 8.435], [4.561, 7.865, 1.564], [0.691, 2.244, 10.01], [8.637, 1.382, 8.55], [5.784, 8.771, 3.509], [10.127, 0.171, 3.343], [9.827, 9.468, 0.765], [2.872, 0.995, 8.423], [5.979, 5.569, 2.694], [1.814, 6.439, 7.88], [5.701, 0.945, 9.827], [9.605, 1.745, 0.898], [1.516, 3.718, 7.7]]}}, "structure_relaxed_by_dft": {"cubic_cell_side_angstrom": 10.73, "positions_angstrom": {"Al": [[8.796, 5.744, 4.024], [1.895, 5.04, 10.542], [1.905, 7.768, 0.006]], "La": [[4.185, 5.888, 5.473], [6.839, 8.579, 6.795], [5.227, 1.803, 6.517], [2.931, 10.09, 4.062], [7.865, 4.051, 10.301], [0.531, 3.594, 4.167], [6.592, 2.823, 2.667]], "N": [[1.644, 0.857, 9.62], [8.943, 0.87, 4.535], [8.503, 2.797, 1.496], [9.207, 10.671, 7.578], [9.517, 0.143, 1.659], [4.964, 7.367, 10.711], [2.602, 7.591, 6.967], [2.155, 5.255, 3.247], [4.721, 4.563, 3.321], [2.851, 0.357, 1.334], [0.855, 6.466, 0.981], [5.382, 10.112, 10.518], [2.423, 2.328, 7.402], [3.542, 4.879, 0.654], [9.723, 1.85, 9.815], [2.962, 9.096, 10.001], [8.797, 2.335, 7.052], [4.448, 1.286, 8.803], [6.269, 5.086, 1.087], [0.885, 0.929, 3.304], [9.964, 9.25, 3.832], [2.534, 10.565, 7.139], [4.739, 9.483, 2.294], [3.131, 1.398, 4.931], [9.306, 6.067, 10.217], [7.112, 1.514, 9.207], [5.498, 7.199, 2.816], [1.216, 3.746, 9.405], [0.276, 3.895, 6.593], [0.575, 2.228, 0.983], [8.385, 5.098, 7.696], [9.179, 8.078, 1.551], [7.259, 9.603, 3.462], [5.834, 5.099, 9.163]], "O": [[2.189, 6.484, 9.496], [5.382, 1.512, 0.86], [7.178, 5.059, 3.629], [8.028, 7.34, 4.107], [9.561, 5.545, 2.39], [9.082, 4.25, 5.026], [0.803, 9.306, 0.522], [5.019, 8.742, 4.946], [1.485, 7.882, 3.532], [5.827, 3.988, 6.62], [0.606, 8.986, 8.296], [9.331, 9.58, 9.965], [2.933, 7.558, 1.624], [5.225, 8.721, 8.237], [0.929, 9.099, 5.682], [0.4, 1.182, 5.928], [6.899, 0.023, 6.072], [2.718, 2.843, 2.447], [2.529, 5.03, 7.358], [8.941, 7.886, 8.049], [10.339, 6.644, 4.838], [0.201, 6.282, 7.937], [6.076, 6.422, 6.671], [6.056, 1.176, 4.095]], "Si": [[3.363, 4.372, 2.33], [9.526, 1.016, 6.198], [1.785, 9.044, 7.114], [1.771, 1.586, 2.015], [7.311, 0.242, 4.513], [2.07, 10.342, 10.689], [9.806, 6.474, 1.063], [2.028, 1.229, 6.163], [1.752, 6.659, 2.467], [5.114, 5.557, 10.636], [8.581, 8.515, 3.161], [9.411, 6.307, 8.557], [4.653, 8.776, 9.717], [4.608, 0.053, 1.157], [9.315, 3.958, 6.651], [6.478, 5.127, 7.619], [0.223, 8.097, 4.589], [9.755, 9.308, 8.426], [4.568, 7.867, 1.549], [0.681, 2.244, 10.004], [8.622, 1.381, 8.542], [5.775, 8.751, 3.511], [10.107, 0.177, 3.345], [9.82, 9.459, 0.768], [2.87, 1.006, 8.435], [5.977, 5.559, 2.68], [1.832, 6.45, 7.871], [5.698, 0.952, 9.851], [9.589, 1.733, 0.894], [1.52, 3.727, 7.696]]}}, "run_times": ["melt and quench on the learned potential PET-MAD-S 1.6, 6 runs (98 to 103 atoms): 7,058 to 8,125 s each on 4 vCPUs (AMD EPYC).", "r²SCAN+rVV10 relaxation in VASP, 6 runs (98 to 103 atoms): 341 to 560 s each on 16 vCPUs (AMD EPYC, Intel Xeon).", "r²SCAN response to a field in VASP, 4 runs (98 to 103 atoms): 976 to 1,289 s each on 16 vCPUs (Intel Xeon).", "r²SCAN+rVV10 force constants in VASP, 4 runs (98 to 103 atoms): 573 to 788 s each on 16 vCPUs (AMD EPYC, Intel Xeon).", "r²SCAN+rVV10 elastic constants in VASP, 6 runs (98 to 103 atoms): 808 to 1,417 s each on 16 vCPUs (AMD EPYC, Intel Xeon).", "HSE06 levels in VASP, 4 runs (98 to 103 atoms): 156 to 310 s each on 16 vCPUs (AMD EPYC, Intel Xeon).", "r²SCAN optical spectrum in VASP, 4 runs (98 to 103 atoms): 550 to 720 s each on 16 vCPUs (Intel Xeon)."]}